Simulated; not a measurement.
{"formula": "AcRhSbO", "space_group": "P4/nmm", "property": "orbital make-up of the electronic states", "method": {"name": "r²SCAN, with Löwdin's projections of the states", "program": "our DFT code", "known_error": "In our tests on 61 crystals, our DFT code and VASP agreed within 0.05 eV on a centre and 1 point on a share nine times in ten, but another choice of orbitals often changes a share by 10 to 60% of itself, and typically moves a centre by 0.1 eV, or by 0.3 for an early metal's d and 0.7 for a metal's p."}, "notes": ["Our DFT code projects the states on free atoms' orbitals, made orthogonal by Löwdin's method, and our own script averages over energy, so counts and shares are approximate.", "A shell's centre is the mean energy of the middle 80% of its filled states, over all its element's atoms, and its marks are the means around their 10% and 90% points. Its count includes its share of the bonds, so a formally empty shell has one too.", "What a shell has below the lowest energy that is counted, as in the 2s bands of N, O and F, is left out, so its count can be short.", "Energies are from the Fermi level, and states are counted down to −12 eV, or −17 for Sb 5s. A shell may have gaps between its marks, so its centre is a mean and needn't be a level. Weight in a distant band can pull a mark far out, and the centre too.", "Densities of states are of both spins, and are converged to about 5%, except beside narrow peaks and in dips. Those at the Fermi level are averaged over about 0.1 eV, so beside a steep edge they take in its tail.", "The rest of the states lies in shells that aren't named, such as most elements' outer s, or in no orbital, as between the atoms. Most metals' empty p shells aren't projected on, so their neighbours' counts and shares take in part of that weight.", "The d shell of Ac is wide enough to take in part of the neighbours' states, so its weight in the filled states and at the Fermi level can be too high.", "The f shell of Ac is empty in the free atom, so its count is mixed in from other states, and its weight in the filled states and at the Fermi level depends much on the projection.", "These states are calculated without spin–orbit coupling, which would split Sb 5p."], "caution": "The crystal's structure or ground state is in some doubt; see the notes after the results.", "structure": {"origin_choice": 2, "cell": {"a": 4.353, "c": 9.11}, "sites": [["Ac", "2c", 0.25, 0.25, 0.3664], ["Rh", "2a", 0.75, 0.25, 0], ["Sb", "2c", 0.25, 0.25, 0.8458], ["O", "2b", 0.75, 0.25, 0.5]], "relaxed_in": "r²SCAN", "starting_structure": "a calculated one from the Alexandria database"}, "values": {"filled_shells": {"Ac 6d": {"electrons_per_atom": 1.4, "centre_eV": -4.24, "lower_mark_eV": -7.1, "upper_mark_eV": -1.6}, "Ac 5f": {"electrons_per_atom": 0.4, "centre_eV": -3.8, "lower_mark_eV": -7.0, "upper_mark_eV": -1.4}, "Rh 4d": {"electrons_per_atom": 8.4, "centre_eV": -2.9, "lower_mark_eV": -4.8, "upper_mark_eV": -1.4}, "Sb 5s": {"electrons_per_atom": 1.5, "centre_eV": -10.29, "lower_mark_eV": -10.9, "upper_mark_eV": -7.0}, "Sb 5p": {"electrons_per_atom": 3.3, "centre_eV": -3.7, "lower_mark_eV": -5.3, "upper_mark_eV": -1.2}, "O 2p": {"electrons_per_atom": 4.6, "centre_eV": -4.17, "lower_mark_eV": -5.0, "upper_mark_eV": -3.4}}, "states_at_the_fermi_level_per_eV_per_atom": 0.33, "mean_states_per_eV_per_atom_in_ranges_from_the_fermi_level": {"−1.5 to 0 eV": 0.25, "−0.3 to 0 eV": 0.37, "0 to 0.3 eV": 0.45, "0 to 1.5 eV": 0.45}, "shares_at_the_fermi_level_percent": {"Rh 4d": 47, "Sb 5p": 29, "Ac 6d": 11, "Ac 5f": 4, "O 2p": 2, "the rest": 7}, "states_at_the_fermi_level_per_eV_per_atom_of_its_element": {"Ac 6d": 0.14, "Ac 5f": 0.054, "Rh 4d": 0.62, "Sb 5s": 0.006, "Sb 5p": 0.38, "O 2p": 0.033}}, "ground_state": {"method": "r²SCAN", "program": "our DFT code", "energy_above_hull_meV_per_atom": 0, "magnetic_order": "ferromagnetic", "kind_of_order_is_decided_in_this_method": false}, "notes_on_the_results": {"notes": ["Within 1.5 eV of the Fermi level the density of states, per eV and atom and averaged over about 0.1 eV, is highest (0.59) at +0.30 eV. It stays above half of that from −0.33 to +1.23 eV. Within 1.5 eV of the Fermi level it is lowest (0.13) at −0.75 eV.", "The remaining notes are on the crystal's structure and ground state.", "The magnetic order is undecided, since the lowest states are too close to rank with confidence. DFT often gives a metal weak moments that the real one lacks, so this one's may not be real."]}, "run_times": {"this_property": ["Our DFT code, r²SCAN single point with density of states (8 atoms, 256 k-points, 1,800-point k-mesh for the density of states, spin-polarised): 46 s on 16 vCPUs (Intel Xeon)."]}}